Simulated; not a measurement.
{"formula": "Ba3Mg3Ag2", "space_group": "Pnma", "property": "Bader charges", "method": {"name": "r²SCAN, with Bader's analysis of the density", "program": "our DFT code", "known_error": "In our tests on over 100 crystals, our DFT code's and VASP's mean charges of an element differed by 0.01 e in the median, and by about 0.3 e at most, in perchlorates, where our DFT code's match a calculation with all the electrons."}, "notes": ["Sites are numbered by element in the order of the structure's list, and are given only where an element's atoms differ by 0.05 e or more.", "A Bader charge is not an oxidation state: in a salt it's usually smaller, and in an alloy it also counts how the atoms share the space.", "Our own script averages the atoms' charges, and gives any maximum of the density on a bond between two like atoms of a non-metal or metalloid to those atoms.", "Electrons between the atoms, as in an electride, count as an atom's unless the density has a maximum there."], "caution": "The crystal's structure or ground state is in some doubt; see the notes after the results.", "structure": {"cell": {"a": 9.354, "b": 17.85, "c": 6.536}, "sites": [["Ba", "4c", 0.1792, 0.25, 0.1081], ["Ba", "8d", 0.0369, 0.1079, 0.6049], ["Mg", "4c", 0.3349, 0.25, 0.5874], ["Mg", "8d", 0.1693, 0.033, 0.0974], ["Ag", "8d", 0.1163, 0.6041, 0.8826]], "relaxed_in": "r²SCAN", "starting_structure": "a calculated one from the Alexandria database"}, "values": {"mean_charges_e": {"Ba": 1.0, "Mg": 0.4, "Ag": -2.1}, "charges_of_unlike_sites_e": {"Mg1": -0.06, "Mg2": 0.62}, "mean_basin_volumes_Å3": {"Ba": 34.6, "Mg": 24.8, "Ag": 47.3}}, "ground_state": {"method": "r²SCAN", "program": "our DFT code", "energy_above_hull_meV_per_atom": 53, "magnetic_order": "ferromagnetic"}, "notes_on_the_results": {"notes": ["The remaining notes are on the crystal's structure and ground state.", "DFT often gives a metal weak moments that the real one lacks, so this one's may not be real."]}, "run_times": {"this_property": ["Our DFT code, r²SCAN single point with Bader charges, 2 runs (32 atoms, 80 k-points, spin-polarised): 6.0 to 6.7 min each on 16 vCPUs."]}}